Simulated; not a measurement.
{"formula": "PtIrTe6", "space_group": "R-3", "property": "Bader charges", "method": {"name": "r²SCAN+rVV10, with Bader's analysis of the density", "program": "our DFT code", "known_error": "In our tests on over 100 crystals, our DFT code's and VASP's mean charges of an element differed by 0.01 e in the median, and by about 0.3 e at most, in perchlorates, where our DFT code's match a calculation with all the electrons."}, "notes": ["A Bader charge is not an oxidation state: in a salt it's usually smaller, and in an alloy it also counts how the atoms share the space.", "Our own script averages the atoms' charges, and gives any maximum of the density on a bond between two like atoms of a non-metal or metalloid to those atoms.", "Electrons between the atoms, as in an electride, count as an atom's unless the density has a maximum there.", "The values leave out spin–orbit coupling."], "structure": {"cell": {"a": 6.579, "c": 16.162}, "sites": [["Pt", "3a", 0, 0, 0], ["Ir", "3b", 0, 0, 0.5], ["Te", "18f", 0.0055, 0.3029, 0.2499]], "relaxed_in": "r²SCAN+rVV10", "starting_structure": "a calculated one from the Alexandria database"}, "values": {"mean_charges_e": {"Pt": -0.5, "Ir": -0.44, "Te": 0.16}, "mean_basin_volumes_Å3": {"Pt": 21.2, "Ir": 20.4, "Te": 26.7}}, "ground_state": {"method": "r²SCAN+rVV10", "program": "our DFT code", "energy_above_hull_meV_per_atom": 85, "magnetic_order": "none"}, "run_times": {"this_property": ["Our DFT code, r²SCAN+rVV10 single point with Bader charges (8 atoms, 432 k-points): 10 s on 16 vCPUs (AMD EPYC)."]}}